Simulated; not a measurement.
{"material": "amorphous Al₇₈Mg₂₂ oxide", "nominal_atomic_percent": {"Al": 32.64, "Mg": 9.21, "O": 58.16}, "how_its_cells_were_made": "The learned potential PET-MAD-S 1.6 cooled 6 melts of about 98 atoms (starting temperature 3100 to 3600 K) at 68 to 79 K/ps, with its pressure corrected to DFT's, to 45% of their starting temperature, and then to 300 K in a few ps. VASP, in r²SCAN+rVV10 without spin, then relaxed each glass's atoms and volume at 0 K. Springs kept the hot anions from pairing. So fast a quench leaves more disorder than a real glass has, and the composition may really crystallise or unmix.", "cell": "Number 5 of 6. One cell's values scatter about the glass's.", "atoms_in_the_cell": {"Al": 32, "Mg": 9, "O": 57}, "structure": {"method": "A learned potential's quench, last relaxed in r²SCAN+rVV10 by our DFT code.", "cubic_cell_side_angstrom": 10.213, "positions_angstrom": {"Al": [[8.98, 3.88, 8.12], [4.21, 2.82, 5.03], [10.13, 9.42, 9.34], [8.02, 8.7, 7.19], [5.29, 3.73, 2.39], [9.21, 6.99, 5.25], [10.04, 4.72, 0.33], [3.5, 6.43, 8.55], [0.73, 5.83, 3.17], [8.11, 2.7, 0.69], [7.5, 2.34, 5.54], [9.47, 7.91, 1.9], [0.51, 6.68, 8.08], [4.65, 7.6, 6.11], [3.97, 1.74, 8.07], [9.94, 2.39, 3.16], [1.68, 2.92, 6.88], [5.42, 8.93, 1.89], [7.3, 5.63, 1.73], [4.51, 6.24, 1.13], [6.4, 5.96, 7.82], [5.57, 0.16, 4.42], [9.84, 4.25, 5.13], [0.63, 9.73, 3.29], [2.38, 5.54, 5.87], [8.18, 9.63, 4.25], [2.95, 0.76, 2.67], [2.39, 9.44, 8.6], [2.77, 3.71, 1.83], [7.06, 1.37, 8.34], [1.7, 7.23, 0.98], [0.43, 0.0, 6.45]], "Mg": [[4.79, 1.2, 0.47], [7.95, 0.05, 1.26], [3.02, 0.13, 5.56], [1.39, 2.21, 10.03], [6.57, 5.16, 4.87], [5.48, 9.08, 8.69], [5.7, 4.08, 9.65], [3.2, 7.76, 3.58], [7.39, 7.63, 10.19]], "O": [[7.09, 7.55, 8.27], [1.02, 8.66, 1.77], [2.35, 9.54, 3.83], [8.43, 4.45, 1.15], [2.49, 2.64, 8.41], [6.3, 5.0, 2.99], [4.71, 9.12, 5.27], [7.15, 0.72, 5.02], [1.17, 8.0, 9.21], [7.9, 8.29, 5.4], [4.12, 7.91, 7.82], [9.63, 7.36, 6.93], [0.11, 3.81, 6.84], [1.35, 3.96, 0.85], [8.98, 8.78, 0.22], [1.23, 0.32, 9.48], [3.89, 0.15, 8.93], [3.41, 6.75, 5.22], [6.51, 9.66, 3.07], [6.0, 3.26, 5.14], [3.81, 3.64, 3.38], [9.87, 5.45, 8.94], [0.33, 4.07, 3.35], [7.98, 2.42, 7.25], [9.89, 7.21, 3.6], [9.43, 9.79, 7.72], [9.56, 3.07, 9.65], [2.09, 5.99, 7.59], [2.86, 3.85, 5.87], [7.36, 4.62, 8.39], [1.32, 1.45, 6.05], [8.99, 2.71, 4.68], [4.08, 10.0, 1.72], [1.92, 9.36, 6.92], [5.91, 6.39, 6.18], [4.81, 5.34, 8.42], [8.79, 1.82, 2.01], [7.85, 7.22, 1.87], [8.47, 5.36, 5.22], [3.22, 6.85, 0.05], [1.11, 1.26, 2.91], [0.84, 5.68, 5.08], [2.31, 6.31, 2.5], [4.15, 1.59, 6.38], [7.71, 1.25, 9.93], [6.79, 10.02, 7.62], [0.16, 6.3, 1.24], [9.08, 9.51, 2.72], [9.93, 9.87, 4.9], [4.74, 7.42, 2.38], [3.08, 2.04, 1.3], [4.22, 1.24, 3.96], [4.2, 4.51, 1.1], [6.17, 9.15, 0.33], [6.14, 6.0, 0.4], [6.19, 2.79, 1.2], [5.46, 2.2, 8.86]]}}, "density": {"method": "The volume that VASP's r²SCAN+rVV10 gave after the learned potential's quench.", "known_error": "It was 4% from the measured density (root mean square) in 45 oxide glasses and dense films.", "g_per_cm3": 3.11}, "thermal_conductivity": {"method": "Calculated by the harmonic theory of Allen and Feldman, in r²SCAN+rVV10 without spin, by our plane-wave PAW DFT code. That relaxed the cell's atoms again at its volume, to 0.003 eV/Å, and found its force constants by perturbation theory, at 500 eV and Γ. They were interpolated to 4×4×4 wavevectors, with the long-ranged forces of the Born charges. A mode's diffusivity sums its couplings to the others by the heat flux, and we gave that sum's delta function a Gaussian's standard deviation of 1.5 meV, which is four spacings of the lower half of the modes. The modes have Bose–Einstein statistics, and the structure is frozen at every temperature. Anharmonicity, the long free paths of sound waves, any electrons' heat and a film's interfaces are left out.", "known_error": "It usually reads low, and it failed its check on films. For about 55 bulk oxide glasses at room temperature, it gave a median 0.8 of the measured value, and 0.65 to 1.1 for eight in ten. About a quarter of those were measured as diffusivities, which we multiplied by our own heat capacities. For 19 oxide and nitride films the median was 0.8 too, but that range was 0.5 to 1.6, and it predicted the changes between one laboratory's films no better than assuming none. In–Zn and In–Ga–Zn oxides read 0.45 to 0.75, and no oxide of Hf or Zr could be checked. Other temperatures are nearly unchecked, and the cold values can be much lower still, as Si₃N₄'s was at 100 K.", "cautions": ["Some of these results are doubtful; see the notes after them."], "at_300_k_w_per_m_k": 1.54, "along_x_y_and_z_at_300_k_w_per_m_k": [1.61, 1.51, 1.51], "by_temperature_w_per_m_k": {"100 K": 0.595, "150 K": 0.947, "200 K": 1.21, "250 K": 1.4, "300 K": 1.54, "400 K": 1.72, "500 K": 1.82, "600 K": 1.88}, "notes_on_the_results": {"cautions": ["In this cell, halving or doubling the Gaussian changes the value at 100 K by 10%."]}}, "dielectric_response": {"method": "Perturbation theory in r²SCAN+rVV10 by our DFT code, on a shifted 2×2×2 mesh, with the ions' part from the harmonic modes at Γ. One soft mode can dominate that part in a cell.", "known_error": "These weren't themselves checked against measurements. In 356 oxide cells both constants were a median 2% above those of a method in VASP, whose static constant erred by about 25% against measured oxides. That one was 1.6 to 1.8 times too high for five of nine films with much La or Zr, and only 0.4 to 0.6 of the four highest measured constants, those of Nb₂O₅, SrTa₂O₆, LaLuO₃ and a bismuth borate.", "electronic_dielectric_constant": 2.81, "static_dielectric_constant": 8.73, "mean_born_charges_e": {"Al": 2.7, "Mg": 2.02, "O": -1.83}}, "run_times": ["r²SCAN+rVV10 relaxation, perturbation theory with a field and Allen–Feldman sums in our DFT code (98 atoms): 353 s on 16 vCPUs (AMD EPYC)."]}